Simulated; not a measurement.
{"series": "Binding of L, with a charge of −1, to give Fe(III) with 5 × L, at a net charge of −2", "what_changes": "the ligand L", "about": "These values are gathered from the members' own records, and the series may have further members that aren't given here. A pair of members is compared in the methods that have both. The methods disagree on it if two put it in opposite orders, each by more than any stated margin, and it's otherwise too close to tell if one is within that margin. Signs are counted likewise. A percentage is null where the mean size is within the margin. Agreement between methods doesn't show that they're right.", "quantities": [{"quantity": "log₁₀ K of binding, with 12 outer waters", "methods_and_checks": ["Single points in def2-TZVPD and SMD water, with any CCSD(T) in a local approximation (DLPNO) and near its basis limit, on B3LYP-D4's structures and vibrations of the lowest forms that a learned potential proposed, at 25 °C. Any CCSD(T) has ωB97M-V's outer waters. All methods share their arrangements, which scatter by about 6 kJ/mol a solute, so small differences between members may be chance. Against 553 binding constants that were measured, or follow from measured constants, ωB97M-V's values with 12 outer waters were 2.5 powers of ten off on average (50% of their mean size), with a mean error of +1.8. The other methods' average misses were: PBE0-D3(BJ) 3.3, r²SCAN-D4 2.9, CCSD(T) 2.5 (on 131). Between like-charged cases that differ only in the ion or the ligand, the 2741 changes were off by 67% of their measured mean size, and 92% of the 1754 of a power of ten or more had the right sign. Within one oxidation state, the 2708 changes were off by 67% of their measured mean size, and 92% of the 1736 of a power of ten or more had the right sign. The check of ωB97M-V, whose marks were 2 powers of ten, 50% and 85%, was missed."], "members": [{"member": "chloride, as Cl⁻", "note": "[FeCl₄]⁻ + Cl⁻ + H₂O ⇌ [FeCl₅(H₂O)]²⁻.", "ωB97M-V": -1.9, "PBE0-D3(BJ)": -6.4, "r²SCAN-D4": -6.1}, {"member": "cyanide, as CN⁻", "note": "[Fe(CN)₄(H₂O)₂]⁻ + CN⁻ ⇌ [Fe(CN)₅(H₂O)]²⁻ + H₂O.", "ωB97M-V": 10.6, "PBE0-D3(BJ)": 11.9, "r²SCAN-D4": 11.4}, {"member": "fluoride, as F⁻", "note": "[FeF₄(H₂O)₂]⁻ + F⁻ ⇌ [FeF₅(H₂O)]²⁻ + H₂O.", "ωB97M-V": -0.2, "PBE0-D3(BJ)": -1.4, "r²SCAN-D4": -0.9}], "agreement": {"margin": 0.5, "all methods": {"on_each_member's_sign": {"agree": 2, "disagree": 0, "too_close_to_tell": 1}, "on_each_pair's_order": {"agree": 3, "disagree": 0}}, "PBE0-D3(BJ) against ωB97M-V": {"on_each_member's_sign": {"agree": 2, "disagree": 0, "too_close_to_tell": 1}, "on_each_pair's_order": {"agree": 3, "disagree": 0}, "mean_difference": -1.47, "mean_absolute_difference_as_percent_of_the_mean_size": 55.1, "mean_absolute_difference_in_changes_between_members_as_percent_of_their_mean_size": 46.4}, "r²SCAN-D4 against ωB97M-V": {"on_each_member's_sign": {"agree": 2, "disagree": 0, "too_close_to_tell": 1}, "on_each_pair's_order": {"agree": 3, "disagree": 0}, "mean_difference": -1.37, "mean_absolute_difference_as_percent_of_the_mean_size": 44.9, "mean_absolute_difference_in_changes_between_members_as_percent_of_their_mean_size": 40.0}}}, {"quantity": "log₁₀ K of binding, with no outer waters", "methods_and_checks": ["Single points in def2-TZVPD and SMD water, with any CCSD(T) in a local approximation (DLPNO) and near its basis limit, on B3LYP-D4's structures and vibrations of the lowest forms that a learned potential proposed, at 25 °C. Each species' form was chosen by ωB97M-V, allowing for outer waters, and so needn't be its lowest without them, or in another method. Against 553 binding constants that were measured, or follow from measured constants, ωB97M-V's values with no outer waters were 9.3 powers of ten off on average (185% of their mean size), with a mean error of +9.3. The other methods' average misses were: PBE0-D3(BJ) 10.0, r²SCAN-D4 10.1, LC-ωPBE-D3(BJ) 10.4, CCSD(T) 9.1 (on 188). Between like-charged cases that differ only in the ion or the ligand, the 2741 changes were off by 121% of their measured mean size, and 93% of the 1754 of a power of ten or more had the right sign. Within one oxidation state, the 2708 changes were off by 120% of their measured mean size, and 93% of the 1736 of a power of ten or more had the right sign. The check of ωB97M-V, whose marks were 2 powers of ten, 50% and 85%, was missed."], "members": [{"member": "chloride, as Cl⁻", "note": "[FeCl₄]⁻ + Cl⁻ + H₂O ⇌ [FeCl₅(H₂O)]²⁻.", "ωB97M-V": -5.5, "PBE0-D3(BJ)": -7.1, "r²SCAN-D4": -7.0, "LC-ωPBE-D3(BJ)": -8.1}, {"member": "cyanide, as CN⁻", "note": "[Fe(CN)₄(H₂O)₂]⁻ + CN⁻ ⇌ [Fe(CN)₅(H₂O)]²⁻ + H₂O.", "ωB97M-V": 13.8, "PBE0-D3(BJ)": 16.1, "r²SCAN-D4": 15.9, "LC-ωPBE-D3(BJ)": 16.6}, {"member": "fluoride, as F⁻", "note": "[FeF₄(H₂O)₂]⁻ + F⁻ ⇌ [FeF₅(H₂O)]²⁻ + H₂O.", "ωB97M-V": 9.7, "PBE0-D3(BJ)": 9.3, "r²SCAN-D4": 10.0, "LC-ωPBE-D3(BJ)": 8.8}], "agreement": {"margin": 0.5, "all methods": {"on_each_member's_sign": {"agree": 3, "disagree": 0}, "on_each_pair's_order": {"agree": 3, "disagree": 0}}, "PBE0-D3(BJ) against ωB97M-V": {"on_each_member's_sign": {"agree": 3, "disagree": 0}, "on_each_pair's_order": {"agree": 3, "disagree": 0}, "mean_difference": 0.1, "mean_absolute_difference_as_percent_of_the_mean_size": 14.8, "mean_absolute_difference_in_changes_between_members_as_percent_of_their_mean_size": 20.2}, "r²SCAN-D4 against ωB97M-V": {"on_each_member's_sign": {"agree": 3, "disagree": 0}, "on_each_pair's_order": {"agree": 3, "disagree": 0}, "mean_difference": 0.3, "mean_absolute_difference_as_percent_of_the_mean_size": 13.4, "mean_absolute_difference_in_changes_between_members_as_percent_of_their_mean_size": 18.7}, "LC-ωPBE-D3(BJ) against ωB97M-V": {"on_each_member's_sign": {"agree": 3, "disagree": 0}, "on_each_pair's_order": {"agree": 3, "disagree": 0}, "mean_difference": -0.233, "mean_absolute_difference_as_percent_of_the_mean_size": 21.7, "mean_absolute_difference_in_changes_between_members_as_percent_of_their_mean_size": 28.0}}}, {"quantity": "the product's shortest bond from the centre to that ligand, in Å", "methods_and_checks": ["B3LYP-D4 in C-PCM water, with no outer waters. Each species' form was chosen by ωB97M-V, allowing for outer waters, and so needn't be its lowest without them, or in another method."], "members": [{"member": "chloride, as Cl⁻", "note": "In [FeCl₅(H₂O)]²⁻.", "B3LYP-D4": 2.325}, {"member": "cyanide, as CN⁻", "note": "In [Fe(CN)₅(H₂O)]²⁻.", "B3LYP-D4": 1.917}, {"member": "fluoride, as F⁻", "note": "In [FeF₅(H₂O)]²⁻.", "B3LYP-D4": 1.916}]}]}